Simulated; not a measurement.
{"material": "amorphous Al₆₀Hf₄₀ oxide", "nominal_atomic_percent": {"Al": 22.22, "Hf": 14.81, "O": 62.96}, "how_its_cells_were_made": "The learned potential PET-MAD-S 1.6 cooled 6 melts of about 99 atoms (starting temperature 3600 to 4400 K) at 80 to 97 K/ps, with its pressure corrected to DFT's, to 45% of their starting temperature, and then to 300 K in a few ps. VASP, in r²SCAN+rVV10 without spin, then relaxed each glass's atoms and volume at 0 K. Springs kept the hot anions from pairing. So fast a quench leaves more disorder than a real glass has, and the composition may really crystallise or unmix.", "cell": "Number 4 of 6. One cell's values scatter about the glass's.", "atoms_in_the_cell": {"Al": 22, "Hf": 15, "O": 63}, "structure": {"method": "A learned potential's quench, last relaxed in r²SCAN+rVV10 by our DFT code.", "cubic_cell_side_angstrom": 10.472, "positions_angstrom": {"Al": [[7.63, 8.98, 6.68], [8.04, 2.16, 0.07], [1.76, 7.32, 3.65], [9.16, 2.51, 3.03], [9.71, 0.71, 5.54], [3.16, 3.26, 1.08], [2.7, 0.94, 9.08], [1.42, 1.46, 3.06], [5.81, 3.74, 7.97], [6.95, 9.88, 1.56], [4.49, 8.79, 2.21], [0.08, 1.09, 0.26], [10.09, 5.53, 4.07], [10.39, 7.95, 6.57], [6.11, 4.33, 0.33], [6.36, 10.43, 4.48], [8.56, 5.14, 10.38], [10.31, 2.07, 7.98], [4.67, 5.39, 4.15], [3.09, 5.04, 6.79], [0.74, 4.53, 1.78], [8.22, 3.41, 5.72]], "Hf": [[6.35, 7.05, 9.53], [4.53, 8.05, 5.34], [2.82, 8.12, 8.68], [8.28, 6.02, 7.05], [5.81, 2.67, 3.18], [8.46, 9.83, 9.32], [6.92, 6.6, 2.73], [3.32, 2.53, 5.64], [2.0, 10.04, 6.04], [5.14, 1.24, 0.19], [1.18, 8.98, 0.92], [5.28, 0.42, 7.38], [0.78, 5.43, 9.06], [9.3, 8.47, 3.94], [3.39, 6.34, 1.05]], "O": [[2.18, 9.73, 9.7], [3.13, 1.08, 7.22], [9.88, 4.08, 2.96], [8.83, 6.57, 3.32], [3.43, 2.24, 10.1], [2.39, 1.05, 4.49], [0.12, 3.8, 8.31], [7.77, 2.79, 4.11], [7.25, 0.57, 0.21], [10.23, 6.45, 7.58], [2.86, 8.31, 1.87], [4.32, 3.61, 4.27], [7.16, 5.73, 0.83], [5.71, 5.01, 9.19], [9.01, 2.09, 6.52], [6.73, 0.73, 2.9], [4.48, 4.57, 1.03], [3.84, 9.07, 7.05], [5.92, 6.8, 4.45], [7.11, 4.25, 6.85], [0.4, 7.01, 4.94], [5.0, 9.33, 3.77], [7.05, 10.21, 7.94], [3.45, 6.27, 3.17], [7.66, 8.72, 2.69], [9.22, 8.99, 7.68], [8.17, 10.18, 5.1], [9.16, 4.88, 5.5], [4.41, 0.06, 9.17], [2.5, 5.99, 8.13], [0.59, 0.92, 6.77], [8.26, 6.21, 9.07], [7.32, 8.57, 10.44], [2.64, 8.52, 4.71], [4.32, 7.29, 9.79], [8.55, 7.65, 5.78], [2.04, 3.94, 5.9], [3.96, 6.1, 5.73], [9.35, 2.03, 1.3], [9.95, 9.82, 0.22], [6.04, 9.34, 5.92], [1.4, 8.54, 7.31], [6.71, 7.44, 7.59], [7.81, 3.71, 9.84], [1.74, 3.02, 2.22], [1.06, 1.57, 9.34], [9.14, 1.38, 9.27], [6.14, 4.74, 3.12], [1.29, 0.52, 1.55], [0.08, 9.5, 5.31], [2.12, 4.74, 0.48], [10.24, 1.4, 3.88], [5.4, 1.33, 5.37], [4.28, 3.74, 7.11], [1.61, 7.26, 10.26], [1.02, 5.9, 2.84], [4.27, 2.03, 1.97], [6.5, 2.77, 1.12], [0.44, 8.49, 2.75], [5.2, 9.94, 1.16], [10.17, 5.14, 0.4], [5.86, 2.09, 8.6], [5.31, 7.32, 1.66]]}}, "density": {"method": "The volume that VASP's r²SCAN+rVV10 gave after the learned potential's quench.", "known_error": "It was 4% from the measured density (root mean square) in 45 oxide glasses and dense films.", "g_per_cm3": 6.19}, "thermal_conductivity": {"method": "Calculated by the harmonic theory of Allen and Feldman, in r²SCAN+rVV10 without spin, by our plane-wave PAW DFT code. That relaxed the cell's atoms again at its volume, to 0.003 eV/Å, and found its force constants by perturbation theory, at 500 eV and Γ. They were interpolated to 4×4×4 wavevectors, with the long-ranged forces of the Born charges. A mode's diffusivity sums its couplings to the others by the heat flux, and we gave that sum's delta function a Gaussian's standard deviation of 1.4 meV, which is four spacings of the lower half of the modes. The modes have Bose–Einstein statistics, and the structure is frozen at every temperature. Anharmonicity, the long free paths of sound waves, any electrons' heat and a film's interfaces are left out.", "known_error": "It usually reads low, and it failed its check on films. For about 55 bulk oxide glasses at room temperature, it gave a median 0.8 of the measured value, and 0.65 to 1.1 for eight in ten. About a quarter of those were measured as diffusivities, which we multiplied by our own heat capacities. For 19 oxide and nitride films the median was 0.8 too, but that range was 0.5 to 1.6, and it predicted the changes between one laboratory's films no better than assuming none. In–Zn and In–Ga–Zn oxides read 0.45 to 0.75, and no oxide of Hf or Zr could be checked. Other temperatures are nearly unchecked, and the cold values can be much lower still, as Si₃N₄'s was at 100 K.", "at_300_k_w_per_m_k": 0.953, "along_x_y_and_z_at_300_k_w_per_m_k": [0.933, 0.93, 0.997], "by_temperature_w_per_m_k": {"100 K": 0.37, "150 K": 0.571, "200 K": 0.736, "250 K": 0.861, "300 K": 0.953, "400 K": 1.07, "500 K": 1.14, "600 K": 1.18}}, "dielectric_response": {"method": "Perturbation theory in r²SCAN+rVV10 by our DFT code, on a shifted 2×2×2 mesh, with the ions' part from the harmonic modes at Γ. One soft mode can dominate that part in a cell.", "known_error": "These weren't themselves checked against measurements. In 356 oxide cells both constants were a median 2% above those of a method in VASP, whose static constant erred by about 25% against measured oxides. That one was 1.6 to 1.8 times too high for five of nine films with much La or Zr, and only 0.4 to 0.6 of the four highest measured constants, those of Nb₂O₅, SrTa₂O₆, LaLuO₃ and a bismuth borate.", "electronic_dielectric_constant": 3.5, "static_dielectric_constant": 12.5, "mean_born_charges_e": {"Al": 2.9, "Hf": 4.78, "O": -2.15}}, "run_times": ["r²SCAN+rVV10 relaxation, perturbation theory with a field and Allen–Feldman sums in our DFT code (100 atoms): 518 s on 16 vCPUs (AMD EPYC)."]}